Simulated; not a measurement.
{"formula": "CaLaIr4Si4", "space_group": "P4/mmm", "property": "optical response and colour of a metal", "method": {"name": "r²SCAN", "program": "dft", "known_error": "In our tests on 21 metals, its reflectance near 633 nm missed the measured one by 4 percentage points in the median, but by 19 to 28 in copper, TiN and AuAl₂, and in an earlier test by 38 in VN."}, "notes": ["The spectrum is that of independent particles, without local fields or spin–orbit coupling. The free electrons' damping isn't calculated, but taken as 0.1 eV. The transitions between bands are smeared by 0.1 eV, and their lifetimes, which would smooth peaks and dips, are left out.", "A reflectance is a flat surface's at normal incidence, and the colour is that of its mirror reflection in daylight. They and ε are means over polarisations. The film is free-standing and has that mean ε, and the sunlight is AM1.5G. The sphere is far smaller than the wavelength, and a value for a range is a mean over photon energy.", "r²SCAN misplaces the f levels of La, so the transitions from or to them are unreliable.", "The lowest plasmon is taken as the first energy at which ε₁ rises through zero with an ε₂ under 2, or under 5 if that zero is sharp. The strongest peak of energy loss can lie far higher. Over 8 eV ε₁ often grazes zero, so the plasmon can be many eV wide, and another zero could have counted. Its energy hasn't been tested against measurement."], "values": {"unscreened_plasma_energy_of_free_electrons_eV": 4.15, "least_unscreened_plasma_energy_over_polarisations_eV": 3.6, "polarisation_of_plasmon_and_onset": "along c", "lowest_plasmon_eV": 16.45, "interband_onset_eV": null, "reflectance_percent": {"450 nm": 40, "550 nm": 44, "633 nm": 47, "650 nm": 47}, "permittivity_at_633_nm": {"ε1": 3.2, "ε2": 15}, "interband_ε2": {"0.5 eV": 17, "0.75 eV": 19, "1 eV": 23, "1.25 eV": 26, "1.5 eV": 17, "2 eV": 15, "3 eV": 11, "5 eV": 9.2}, "colour_CIELAB": {"L*": 72, "a*": 3, "b*": 6, "C*": 6}, "sunlight_absorbed_by_an_opaque_piece_percent": 49, "daylight_through_a_10_nm_film_percent": 34, "width_of_hyperbolic_range_eV": 0.0, "absorption_of_a_small_sphere_in_water_um2_per_um3": {"400 to 700 nm": 18, "700 to 1350 nm": 5.8}, "mean_interband_ε2_from_800_to_2500_nm": 21}, "structure": {"cell": {"a": 4.109, "c": 10.166}, "sites": [["Ca", "1a", 0, 0, 0], ["La", "1d", 0.5, 0.5, 0.5], ["Ir", "4i", 0, 0.5, 0.2454], ["Si", "2g", 0, 0, 0.3659], ["Si", "2h", 0.5, 0.5, 0.1218]], "relaxed_in": "r²SCAN", "starting_structure": "a calculated one, made by putting other elements into a structure from the Materials Project or the Crystallography Open Database and relaxing it with the learned potential PET-OMat"}, "ground_state": {"method": "r²SCAN", "program": "dft", "energy_above_hull_meV_per_atom": 4, "magnetic_order": "none"}, "notes_on_the_results": {"notes": ["The free electrons' plasma energy is 4.15 eV (3.6 across c and 5.1 along c). The plasmon is given for light polarised along c, where the crystal conducts best. That polarisation's ε₁ first rises through zero at 2.37 eV, but with an ε₂ of 7.5 that is too damped to count as a plasmon. The lowest zero that is sharp, or has little loss, is the plasmon at 16.45 eV.", "Up to 8 eV, the mean ε₂ of the transitions between bands has a local peak of 26 at 1.2 eV. For light polarised along c, the ε₂ of the transitions between bands is already over 1 at 0.3 eV, the lowest energy that is looked at, so no onset is given. A clear window, in which it stays under 1 just above the plasmon, is looked for only where the plasmon lies under 5 eV.", "At 633 nm, by axis, ε is 5.7 + 18i across c and −2.0 + 8.2i along c. Depending on the polarisation, it reflects 48% across c and 45% along c, a contrast of 3 points.", "The absorption of a small sphere of it in water has no strong, clear peak between 0.5 and 5 eV, but rises to 41 μm² per μm³ by 5 eV. The sphere's plasmon needs ε₁ near −3.5 and a small ε₂.", "From 6.23 eV to 8 eV, the highest that is looked at, ε₁ is negative for one polarisation and positive for another, and that is the widest of several such stretches. But to count as hyperbolic it has to be larger in size than ε₂ in both, and no such range is 0.05 eV wide. Within that stretch it comes nearest at 7.16 eV, where ε is 0.76 + 6.4i across c and −0.99 + 6.7i along c."]}, "run_times": {"this_property": ["r²SCAN single point with independent-particle optics (10 atoms, 384 k-points, 89 empty bands): 17 min on 4 vCPUs (AMD EPYC)."]}}